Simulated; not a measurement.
{"formula": "Ni3Pt3Al2", "space_group": "Pmmm", "property": "magnetic moments under pressure", "method": {"name": "r²SCAN, from cells of slightly less and more volume with the shape and atoms relaxed, at 0 K", "program": "dft", "known_error": "In our tests of r²SCAN on three strongly magnetic metals, the net moment's fall with pressure was within 12% of the measured one in two of them, but three times too small in YFe₂, and in 29 crystals whose d ln m/d ln V was 1 or more, another meta-GGA found no magnetic order in half, and typically differed by a factor of two in the rest."}, "notes": ["The values leave out spin–orbit coupling.", "The remaining notes are on the crystal's structure and ground state.", "r²SCAN can give a metal moments that are too large, or that the real one lacks, and can choose the wrong order."], "values": {"log_moment_slope_with_log_volume": 1.14, "hydrostatic_bulk_modulus_GPa": 220}, "structure": {"cell": {"a": 3.787, "b": 3.839, "c": 7.139}, "sites": [["Ni", "1a", 0, 0, 0], ["Ni", "2s", 0.5, 0, 0.2427], ["Pt", "1c", 0, 0, 0.5], ["Pt", "1f", 0.5, 0.5, 0], ["Pt", "1h", 0.5, 0.5, 0.5], ["Al", "2r", 0, 0.5, 0.2453]], "relaxed_in": "r²SCAN", "starting_structure": "a calculated one from the Alexandria database"}, "ground_state": {"method": "r²SCAN", "program": "dft", "energy_above_hull_meV_per_atom": 16, "magnetic_order": "ferromagnetic"}, "notes_on_the_results": {"notes": ["With 2% less and more volume (steps of 0.02 in ln V), and the shape and atoms relaxed, in the same magnetic order, the pressure changes by +4.61 and −4.18 GPa, which is a bulk modulus of 220 GPa. Each 1% of volume changes a by 0.30%, b by 0.33% and c by 0.37%.", "The integral of the spin density's size, which is 0.30 μB per atom, changes by −2.23% when squeezed and by +2.31% when stretched, so d ln m/d ln V is 1.14. The net moment changes by −0.024 and +0.025 μB per formula unit."]}, "run_times": {"this_property": ["r²SCAN relaxation in a fixed cell, 6 runs (8 atoms, 810 k-points, spin-polarised): from 15 s to 28 s (both of those: 3 steps) on 16 vCPUs (AMD EPYC), summing to 2.0 min."]}}